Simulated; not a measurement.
{"formula": "Ir", "space_group": "Fm-3m", "property": "vacancy", "of": {"defect": "Ir vacancy", "charge": 0}, "method": {"name": "r²SCAN supercell, relaxed in a fixed cell", "program": "dft", "known_error": "In 25 pure metals the vacancy's energy was 0.3 eV from the measured one on average and up to 1.1 eV off; no alloy or metallic compound was checked, and of magnetic compounds only two oxides, whose O vacancies were 0.3 and 0.9 eV too high."}, "notes": ["It is in a supercell of 48 atoms that repeats every 9.4 Å.", "The values leave out spin–orbit coupling."], "caution": "The crystal's structure or ground state is in some doubt; see the notes after the results.", "structure": {"cell": {"a": 3.844}, "sites": [["Ir", "4a", 0, 0, 0]], "relaxed_in": "r²SCAN", "starting_structure": "a measured one from the Crystallography Open Database"}, "values": {"formation_energy_with_its_atom_put_in_its_element_eV": 1.65, "the_same_with_no_atom_moved_eV": 1.8, "element_as": "fcc Ir (space group Fm-3m)", "change_of_net_moment_muB": 0.0}, "measured": ["Measured on Ir (Fm-3m): vacancy formation energy 1.97 eV."], "ground_state": {"method": "r²SCAN", "program": "dft", "energy_above_hull_meV_per_atom": 0, "magnetic_order": "none"}, "notes_on_the_results": {"notes": ["Relaxing moves the nearest atoms: 12 Ir by 0.04 Å inwards on average.", "A learned potential (PET-OMat) gave DFT its first guess, and found no other low minimum by pushing the atoms around this vacancy.", "The remaining notes are on the crystal's structure and ground state.", "Learned potentials relaxed some other structures of this formula and put them higher, and DFT didn't calculate them, so one may still be lower."]}, "run_times": {"this_property": ["The learned potential PET-OMat, relaxations of a supercell with a vacancy (47 atoms, 1 defect position): 23 s on 16 vCPUs (Intel Xeon).", "r²SCAN relaxation in a fixed cell, 2 runs (3×3×3 k-mesh, 4 steps): 2.3 min (47 atoms) and 2.7 min (48 atoms) on 16 vCPUs (AMD EPYC).", "r²SCAN single point, 4 runs (47 atoms): from 32 s (3×3×3 k-mesh) to 6.4 min (6×6×6 k-mesh) on 16 vCPUs (AMD EPYC), summing to 11 min.", "r²SCAN single point, 2 runs (1 atom): 2 s (1,296 k-points) and 16 s (10,368 k-points) on 4 vCPUs (AMD EPYC).", "Together these used 4.4 vCPU-hours.", "Its runs, timed or not, include those on the perfect crystal, but not any shared ones behind its element's energy."]}}